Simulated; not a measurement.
{"formula": "Sr3LaCr2O8", "space_group": "Amm2", "property": "magnetic ground state among collinear orders", "method": {"name": "r²SCAN+U (U = 1 eV on Cr)", "program": "dft", "known_error": "On oxides and halides with a U in our tests, it told rightly whether a magnet has a net moment or is an antiferromagnet in 158 of 184, missed measured ordered moments by 0.3 μB on average, and gave an order to 10 of 11 that really have none. Its competing phases and elements may have used any of our builds. Put on one zero, their energies agreed within 0.13 meV per atom in nine of ten, but about one magnetic run in fifty ended in another state."}, "notes": ["The moments are spins alone, and a site's is that within a sphere whose radius is about 0.4 of its atom's shortest bond.", "A label such as Cr1 counts that element's sites, in the structure's order.", "In our tests on oxides, the gap in r²SCAN with a U missed measured ones by 0.5 eV on average, and was about as often too wide as too narrow."], "caution": "Some of these results are doubtful; see the notes after them.", "values": {"magnetic_order": "antiferromagnetic", "kind_of_order_is_decided_in_this_method": true, "net_moment_μB_per_formula_unit": 0.0, "site_moments_μB": {"Cr1": [1.73, -1.73], "Cr2": [2.24, -2.24]}, "list_of_orders": [{"order": "the ground state's order (spins opposed in half of the Cr1–Cr2 pairs at 3.82 Å, all of the Cr1–Cr1 pairs at 5.39 Å, all at 5.41 Å and half at 6.84 Å)", "energy_meV_per_magnetic_atom": -26}, {"order": "spins opposed in half of the Cr1–Cr2 pairs at 3.82 Å, all of the Cr1–Cr1 pairs at 5.39 Å, none at 5.41 Å and all at 6.84 Å", "energy_meV_per_magnetic_atom": -17.5}, {"order": "spins opposed in half of the Cr1–Cr2 pairs at 3.82 Å, all of the Cr1–Cr1 pairs at 5.39 Å, none at 5.41 Å and none at 6.84 Å", "energy_meV_per_magnetic_atom": -17.3}, {"order": "spins opposed in all of the Cr1–Cr2 pairs at 3.82 Å, none of the Cr1–Cr1 pairs at 5.39 Å, none at 5.41 Å and none at 6.84 Å", "energy_meV_per_magnetic_atom": -2.7}, {"order": "parallel spins", "energy_meV_per_magnetic_atom": 0}]}, "structure": {"cell": {"a": 5.384, "b": 5.399, "c": 12.587}, "sites": [["Sr", "2a", 0, 0, 0], ["Sr", "2a", 0, 0, 0.2888], ["Sr", "2b", 0.5, 0, 0.4977], ["La", "2b", 0.5, 0, 0.7863], ["Cr", "2a", 0, 0, 0.6409], ["Cr", "2b", 0.5, 0, 0.1414], ["O", "2a", 0, 0, 0.4845], ["O", "2a", 0, 0, 0.8045], ["O", "2b", 0.5, 0, 0.3023], ["O", "2b", 0.5, 0, 0.9755], ["O", "8f", 0.2492, 0.2441, 0.6452]], "relaxed_in": "r²SCAN+U (U = 1 eV on Cr)", "starting_structure": "a guess, made by putting other elements into another crystal's structure, and relaxing or resizing it with learned potentials"}, "ground_state": {"method": "r²SCAN+U", "program": "dft", "energy_above_hull_meV_per_atom": 0}, "notes_on_the_results": {"notes": ["By their coarse meshes of k-points, the list's energies can be several meV off.", "Spins are opposed in half of the Cr1–Cr2 pairs at 3.81 Å and in all of the Cr1–Cr1 pairs at 5.39 Å. The spins form alternating (111) layers, 3.6 Å apart. The pairs that O bridges at over 140° are Cr–O–Cr at 3.81 Å (177°), half opposed.", "This is the lowest state found from 15 collinear starts. The list's distances and energies, per Cr, are from rougher runs with fewer k-points, on the structure relaxed from parallel spins. With the two compared states relaxed and with the full k-points, this state lies 27 meV per Cr below parallel spins. The list leaves out further states, from −17.3 up. In the list, the state at −2.7 is a metal.", "The electrons with a U may settle in several states, and this is the lowest that a search found in this cell."]}}